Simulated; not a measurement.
{"formula": "NdFeSi2", "space_group": "Cmcm", "property": "Bader charges", "method": {"name": "r²SCAN, with Bader's analysis of the density", "program": "our DFT code", "known_error": "In our tests on ten compounds of lanthanides with 4f in the core, our DFT code's charge on the lanthanide was 0.03 to 0.08 e higher than VASP's, and no other element's differed by more."}, "notes": ["Sites are numbered by element in the order of the structure's list, and are given only where an element's atoms differ by 0.05 e or more.", "A Bader charge is not an oxidation state: in a salt it's usually smaller, and in an alloy it also counts how the atoms share the space.", "Our own script averages the atoms' charges, and gives any maximum of the density on a bond between two like atoms of a non-metal or metalloid to those atoms.", "Electrons between the atoms, as in an electride, count as an atom's unless the density has a maximum there.", "The remaining notes are on the crystal's structure and ground state.", "A real form can lie above another if it is made at high pressure or temperature. DFT can also misrank two forms, as r²SCAN puts rutile above anatase, and hcp Co above bcc.", "Nd is calculated as trivalent, with its 4f electrons held in the core, so their moment and levels are left out. Its PAW file is pslibrary's, regenerated with an added f projector that was set by agreement with VASP.", "r²SCAN puts the magnetic metals Cr, Fe and Co too low in energy beside many of their compounds, so one that has been made can seem unstable, most of all where that element is among its competing phases.", "r²SCAN can give a metal moments that are too large, or that the real one lacks, and can choose the wrong order."], "caution": "The crystal's structure or ground state is in some doubt; see the notes after the results.", "structure": {"cell": {"a": 4.12, "b": 17.057, "c": 4.04}, "sites": [["Nd", "4c", 0, 0.1042, 0.25], ["Fe", "4c", 0, 0.7495, 0.25], ["Si", "4c", 0, 0.318, 0.25], ["Si", "4c", 0, 0.4633, 0.25]], "relaxed_in": "r²SCAN", "starting_structure": "a measured one from the Crystallography Open Database"}, "values": {"mean_charges_e": {"Nd": 1.47, "Fe": -0.12, "Si": -0.68}, "charges_of_unlike_sites_e": {"Si1": -0.52, "Si2": -0.84}, "mean_basin_volumes_Å3": {"Nd": 19.1, "Fe": 13.8, "Si": 19.1}}, "ground_state": {"method": "r²SCAN", "program": "our DFT code", "energy_above_hull_meV_per_atom": 6, "magnetic_order_without_4f_moments": "antiferromagnetic"}, "notes_on_the_results": {"notes": ["The remaining notes are on the crystal's structure and ground state.", "The crystal lies 6 meV per atom above another structure of this formula, one built by analogy with a form of SmFeSi₂, in space group P2_1/m.", "In its magnetic order, a distortion strains the crystal by up to 0.9%, which is averaged out in the structure that is given."]}, "run_times": {"this_property": ["Our DFT code, r²SCAN single point with Bader charges (16 atoms, 350 k-points, spin-polarised): 1.7 min on 16 vCPUs (AMD EPYC)."]}}